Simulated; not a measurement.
{"subject": "Diffusion of one Pt adatom on graphene under 3% of biaxial tension", "series": ["Adatoms on graphene under 3% of biaxial tension, in which the adatom changes", "Pt adatoms on graphene, under strain, in which the biaxial strain changes"], "substrate": "The cell has C₅₀ and one adatom, in 12.64 × 12.64 Å at 60°, and is 15.5 Å high. The sheet is free-standing, with no atom held, and its unstrained r²SCAN+rVV10 lattice constant is 2.455 Å. The clean slab was relaxed in each semilocal method, also from one random shake, which found nothing lower by over 0.02 eV.", "method": {"r²SCAN+rVV10": "Plane-wave PAW in the DFT code, with a cutoff of 570 eV (the middle of a smooth one), 4 × 4 k-points centred on Γ, Gaussian smearing of 0.05 eV extrapolated to zero, and a dipole correction. Spin is collinear, with a free moment. Each site and saddle is converged to 0.03 eV/Å on DFT's own forces, and each saddle's DFT curvature along its path is negative or nearly zero, unless a doubt says otherwise. Forces had an SCF tolerance of 1e-6 eV an atom, which is looser than the default. Each energy had the default, and the program's search for lower electronic states.", "rev-vdW-DF2": "Converged in the same way at its own lattice constant (+0.4%), with a cutoff of 420 eV. Its points began at r²SCAN+rVV10's, and it had no search of its own for other sites or paths.", "PBEsol": "Converged in the same way at its own lattice constant (+0.2%), with a cutoff of 420 eV. Its points began at r²SCAN+rVV10's, and it had no search of its own for other sites or paths.", "search": "The learned potential PET-MAD-S v1.6.0 and then PET-OMAD-S v1.0.0, corrected to this case's 9 r²SCAN+rVV10 points, proposed the structures. From 4 unlike places it found 1 site and traced 1 path between sites. Exchange with the surface's atoms isn't covered. Every energy here is DFT's, but which sites a saddle joins, and the stability of each point in other directions, rest on that corrected potential.", "left_out": "The energies have no zero-point or thermal part, and no spin–orbit coupling. The cell is neutral, and the surface has no defects but those named."}, "known_errors": ["Against 87 measured barriers on flat faces, mostly of metals, r²SCAN+rVV10's median error is 26% (0.08 eV), more often too high than too low, which misses our mark of 20%. Between cases that share an adatom or a substrate and differ by over 0.1 eV, it has the right order in 169 of 186 pairs, with a mean error of 47% of the mean difference. The measurements have errors too, and those of different laboratories sometimes differ severalfold. Only 9 of them aren't on metals (Ge(001), Si(001), TiO2(110), graphene), and there the median error is 31% (0.09 eV), or 26% in PBEsol.", "Against 26 measured adsorption energies of metal atoms, nearly all on metals, r²SCAN+rVV10's median error is 26% (0.53 eV; always guessing the measured median gives 15%), and it binds too strongly in 21. That misses our mark of 10%.", "A harder search from other starts, begun on another potential, was made for 10 random cases of this sort. It changed 1 of 8 barriers by over 0.03 eV (+0.03 eV), and 1 more had a value in only one of the searches. Rearranged structures are only met by chance, and it met one over 0.1 eV below the usual search's lowest in none of those cases. In one its lowest site was 0.4 eV (15%) higher.", "In 5 random cases on sheets, a wider cell changed barriers by a mean of 0.01 eV (2% of their mean size) and at most 0.02 eV, and adsorption energies by a mean of 0.03 eV (1% of their mean size) and at most 0.08 eV. In 1 case the larger cell gave no barrier."], "meanings": "An adsorption energy is from the clean slab and the free atom, and is negative where the atom binds. A barrier for hopping is the highest saddle on the lowest route that was found from the adatom's lowest site to a copy of it, less that site's energy. A structure counts as rearranged, and not as a site, if an atom of the slab has left its place, or if the adatom lies over 2 Å below where it would touch the slab from above (by covalent radii).", "energies_eV": {"barrier for hopping, in the easiest direction": {"r²SCAN+rVV10": 0.183, "rev-vdW-DF2": 0.16, "PBEsol": 0.157}, "adsorption energy": {"r²SCAN+rVV10": -1.974, "rev-vdW-DF2": -2.08, "PBEsol": -2.352}}, "agreement_between_methods": ["The barrier for hopping spans 0.026 eV among these 3 methods, or 16% of their mean size.", "The adsorption energy spans 0.378 eV among these 3 methods, or 18% of their mean size.", "They agree on the sign of each energy that more than one of them gives."], "rates_per_second": {"about": "At 25, 100, 250 and 400 °C, for crossing one copy of that saddle from the site that its barrier counts from, by transition-state theory with no tunnelling or recrossing. Every method takes r²SCAN+rVV10's prefactors, which treat the adatom alone, on a held slab, as a quantum harmonic oscillator. The prefactors haven't been checked against measurements, and an error of 0.1 eV in a barrier changes a rate 49-fold at 25 °C and 5.6-fold at 400 °C.", "hopping, in the easiest direction": {"prefactor": "2.0e12, 2.0e12, 2.0e12, 2.0e12 (from vibrations of 1.5, 1.7 and 5.0 THz at the site, and 1.3 and 4.8 THz across the saddle)", "note": "The barrier is under 3 kT from 400 °C in rev-vdW-DF2 and PBEsol. The motion is then no longer by separate hops, and the rate is only a scale.", "r²SCAN+rVV10": "1.6e9, 6.8e9, 3.5e10, 8.6e10", "rev-vdW-DF2": "4.0e9, 1.4e10, 5.8e10, 1.3e11", "PBEsol": "4.5e9, 1.5e10, 6.2e10, 1.3e11", "fastest_over_slowest": "2.8, 2.2, 1.8, 1.6"}}, "routes_in_r²SCAN+rVV10": {"barrier for hopping, in the easiest direction": "Routes of this height span the whole plane. On the corrected potential one of them has 2 moves, of 1.3 and 1.3 Å, and advances by (-1.3, -2.2) Å."}, "sites_and_saddles_in_r²SCAN+rVV10": {"lowest site": {"place": "a bond's middle", "nearest_neighbours_A": "2 C at 2.06", "height_over_the_clean_slab's_outermost_atom_A": 2.09, "most_displaced_atom_of_the_slab": "C, by 0.17 Å", "adatom's_Bader_charge_e": 0.05, "adatom's_Hirshfeld_moment_muB": 0.0, "change_in_the_work_function_eV": -0.24, "atoms_around_the_adatom_A": "Pt 0.00 0.00 0.00; C 0.65 -0.38 -1.92; C -0.65 0.37 -1.92; C 1.93 0.38 -2.04; C -0.64 1.86 -2.04; C 0.63 -1.86 -2.04; C -1.93 -0.38 -2.04; C 1.90 1.83 -2.09; C 0.63 2.56 -2.09; C -0.63 -2.57 -2.09; C -1.91 -1.83 -2.09; C 3.17 -0.36 -2.08; C -1.90 2.56 -2.08; C 1.90 -2.57 -2.08; C -3.17 0.36 -2.08"}, "saddle of the hop": {"energy_over_the_lowest_site_eV": 0.183, "place": "0.4 Å from the site above C", "nearest_neighbours_A": "1 C at 2.01, 2 C at 2.37", "height_over_the_clean_slab's_outermost_atom_A": 2.05, "most_displaced_atom_of_the_slab": "C, by 0.10 Å", "adatom's_Bader_charge_e": 0.07, "adatom's_Hirshfeld_moment_muB": 0.0, "change_in_the_work_function_eV": -0.27, "adatom's_rough_share_of_the_motion_along_the_path": 0.85, "atoms_around_the_adatom_A": "Pt 0.00 0.00 0.00; C 0.35 0.20 -1.96; C 0.33 -1.29 -1.96; C -0.95 0.93 -1.96; C 1.63 0.94 -2.05; C -0.94 -2.01 -2.04; C -2.21 0.19 -2.04; C 1.61 -2.01 -2.02; C -0.93 2.40 -2.02; C -2.20 -1.27 -2.07; C 2.88 0.20 -2.07; C 1.61 2.39 -2.07; C 2.87 -1.27 -2.05; C 0.33 3.12 -2.05; C -0.93 -3.46 -2.06; C -3.46 0.92 -2.06"}}, "clean_surface": {"work_function_eV": {"r²SCAN+rVV10": 4.52, "rev-vdW-DF2": 4.64, "PBEsol": 4.55}}, "free_atom": {"moment_muB": {"r²SCAN+rVV10": 2.0, "rev-vdW-DF2": 2.0, "PBEsol": 2.0}, "has_fractional_occupations_in": ["rev-vdW-DF2", "PBEsol"]}, "run_times": ["r²SCAN+rVV10 scan of a sheet's lattice constant in the DFT code (2 atoms): 6 s on 8 vCPUs (AMD EPYC).", "r²SCAN+rVV10 relaxation of a clean slab (50 atoms): 73 s on 16 vCPUs (AMD EPYC).", "search for sites and paths on the learned potential PET-MAD-S v1.6.0 (51 atoms): 36 s on 8 vCPUs (Intel Xeon).", "r²SCAN+rVV10 single points that steer the search in the DFT code, 2 runs (51 atoms): 23 to 30 s each on one H100.", "search for sites and paths on the learned potential PET-OMAD-S v1.0.0, corrected to the DFT points so far, 2 runs (51 atoms): 55 to 63 s each on 8 vCPUs (Intel Xeon).", "r²SCAN+rVV10 points that settle a minimum, and its search for lower states, in the DFT code (51 atoms): 32 s on one H100.", "r²SCAN+rVV10 points that settle a saddle, and its search for lower states, in the DFT code (51 atoms): 48 s on one H100.", "r²SCAN+rVV10 single point of a clean slab, with the search for lower states, in the DFT code (50 atoms): 12 s on one H100.", "r²SCAN+rVV10 states of a free atom in the DFT code (1 atoms): 323 s on 8 vCPUs (AMD EPYC).", "r²SCAN+rVV10 single points for the adatom's vibrations in the DFT code, 2 runs (51 atoms): 17 to 20 s each on one H100.", "rev-vdW-DF2 scan of a sheet's lattice constant in the DFT code (2 atoms): 8 s on 8 vCPUs (AMD EPYC).", "rev-vdW-DF2 relaxation of a clean slab, 2 runs (50 atoms): 15 to 182 s each on 16 vCPUs (AMD EPYC).", "rev-vdW-DF2 single point of a clean slab, with the search for lower states, in the DFT code (50 atoms): 50 s on 16 vCPUs (AMD EPYC).", "rev-vdW-DF2 states of a free atom in the DFT code (1 atoms): 41 s on 8 vCPUs (AMD EPYC).", "rev-vdW-DF2 points that settle a minimum, and its search for lower states, in the DFT code (51 atoms): 27 s on one H100.", "rev-vdW-DF2 points that settle a saddle, and its search for lower states, in the DFT code (51 atoms): 55 s on one H100.", "PBEsol scan of a sheet's lattice constant in the DFT code (2 atoms): 5 s on 8 vCPUs (AMD EPYC).", "PBEsol relaxation of a clean slab, 2 runs (50 atoms): 15 to 53 s each on 16 vCPUs (AMD EPYC, Intel Xeon).", "PBEsol single point of a clean slab, with the search for lower states, in the DFT code (50 atoms): 50 s on 16 vCPUs (Intel Xeon).", "PBEsol states of a free atom in the DFT code (1 atoms): 16 s on 8 vCPUs (AMD EPYC).", "PBEsol points that settle a minimum, and its search for lower states, in the DFT code (51 atoms): 28 s on one H100.", "PBEsol points that settle a saddle, and its search for lower states, in the DFT code (51 atoms): 37 s on one H100."]}